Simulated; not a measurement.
{"formula": "Pa6C5H", "space_group": "C2/m", "property": "Bader charges", "method": {"name": "r²SCAN, with Bader's analysis of the density", "program": "our DFT code", "known_error": "In our tests on over 100 crystals, our DFT code's and VASP's mean charges of an element differed by 0.01 e in the median, and by about 0.3 e at most, in perchlorates, where our DFT code's match a calculation with all the electrons."}, "notes": ["A Bader charge is not an oxidation state: in a salt it's usually smaller, and in an alloy it also counts how the atoms share the space.", "Our own script averages the atoms' charges, and gives any maximum of the density on a bond between two like atoms of a non-metal or metalloid to those atoms.", "Electrons between the atoms, as in an electride, count as an atom's unless the density has a maximum there.", "The values leave out spin–orbit coupling.", "The remaining notes are on the crystal's structure and ground state.", "Few compounds of Pa have been made, so a missing competing phase is likelier than usual.", "DFT can miss strong correlation in the 5f bands of protactinium, so the real states at the Fermi level may be quite different."], "structure": {"cell": {"a": 6.167, "b": 10.684, "c": 6.156, "beta": 109.53}, "sites": [["Pa", "4i", 0.2477, 0, 0.7539], ["Pa", "8j", 0.2492, 0.1679, 0.2503], ["C", "2a", 0, 0, 0], ["C", "4g", 0, 0.3267, 0], ["C", "4h", 0, 0.1652, 0.5], ["H", "2d", 0, 0.5, 0.5]], "relaxed_in": "r²SCAN", "starting_structure": "a calculated one from the Alexandria database"}, "values": {"mean_charges_e": {"Pa": 1.72, "C": -1.93, "H": -0.67}, "mean_basin_volumes_Å3": {"Pa": 19.5, "C": 13.5, "H": 6.7}}, "ground_state": {"method": "r²SCAN", "program": "our DFT code", "energy_above_hull_meV_per_atom": 0, "magnetic_order": "none"}, "run_times": {"this_property": ["Our DFT code, r²SCAN single point with Bader charges (12 atoms, 8×8×8 k-mesh): 41 s on 16 vCPUs (Intel Xeon)."]}}